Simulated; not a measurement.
{"formula": "MoFeNi2", "space_group": "I4/mmm", "property": "electric field gradients and quadrupole couplings", "method": {"name": "r²SCAN", "program": "our DFT code", "known_error": "In our tests on 74 crystals, none a known magnet or with a U, 83 quadrupole couplings lay typically 10% from the measured ones, but small ones can be far off, and in four salts with nearly degenerate d orbitals Fe's Mössbauer splittings were mostly 1.6 to 3 times too large."}, "notes": ["The gradients are for atoms at rest. Vzz is the tensor's principal value of largest size. A coupling is the size of eQVzz/h, for the isotope's tabulated quadrupole moment Q (Stone, IAEA, INDC(NDS)-0833, 2021).", "The gradient at Ni is less sure than the known error says. In our repeats of gradients over 0.3 × 10²¹ V/m² that passed our other checks, our DFT code's and VASP's sizes differed by over a quarter at 17 of 48 sites of Ni and 12 of 44 of Ir, against 4% of all others.", "The gradients are those of the magnetic state, whose order, uneven filling of the orbitals or slight distortion can give a site a gradient or an asymmetry that the structure's symmetry forbids. Where it makes a site's atoms differ, the largest is given. An NQR line leaves out the hyperfine field of that order, which would split it.", "The remaining notes are on the crystal's structure and ground state.", "r²SCAN puts the magnetic metals Cr, Fe and Co too low in energy beside many of their compounds, so one that has been made can seem unstable, most of all where that element is among its competing phases.", "r²SCAN can give a metal moments that are too large, or that the real one lacks, and can choose the wrong order."], "caution": "Some of these results are doubtful; see the notes after them.", "structure": {"cell": {"a": 3.615, "c": 7.326}, "sites": [["Mo", "2a", 0, 0, 0], ["Fe", "2b", 0, 0, 0.5], ["Ni", "4d", 0, 0.5, 0.25]], "relaxed_in": "r²SCAN", "starting_structure": "a calculated one from the Alexandria database"}, "values": {"sites": {"Mo": {"Vzz_1e21_V_per_m2": 3.51, "asymmetry": 0.0, "Vzz_axis": "along c", "isotope": "95Mo", "quadrupole_coupling_size_MHz": 1.87, "highest_NQR_line_MHz": 0.56}, "Fe": {"Vzz_1e21_V_per_m2": 3.48, "asymmetry": 0.0}, "Ni": {"Vzz_1e21_V_per_m2": -1.09, "asymmetry": 0.0, "isotope": "61Ni", "quadrupole_coupling_size_MHz": 4.27, "highest_NQR_line_MHz": 2.13}}}, "ground_state": {"method": "r²SCAN", "program": "our DFT code", "energy_above_hull_meV_per_atom": 149, "magnetic_order": "ferrimagnetic"}, "notes_on_the_results": {"notes": ["By Löwdin's projections, Mo's d orbitals hold 5.51 electrons, and dxy + dx²−y² − (dxz + dyz)/2 − dz² is +0.19, with z along the axis of Vzz. These counts move charge from anions to cations, so they compare only between sites with like neighbours, and to about 0.03 electron. A positive imbalance makes Vzz more positive, but uneven p orbitals, which aren't counted, often outweigh it.", "At Fe and Ni, a coarser mesh of k-points may change the gradient by up to a quarter, or by 0.04 × 10²¹ V/m² where it is small."]}, "run_times": {"this_property": ["Our DFT code, r²SCAN single point with electric field gradients, 2 runs (4 atoms, spin-polarised): 42 s (8,192 k-points) and 1.7 min (21,296 k-points) on 16 vCPUs (AMD EPYC).", "Our DFT code, r²SCAN single point (4 atoms, 4,500 k-points, spin-polarised): 79 s on 4 vCPUs (AMD EPYC).", "Together these used 43 vCPU-minutes."]}}